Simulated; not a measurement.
{"formula": "YZr2Cu6", "space_group": "P6/mmm", "property": "Bader charges", "method": {"name": "r²SCAN, with Bader's analysis of the density", "program": "our DFT code", "known_error": "In our tests on over 100 crystals, our DFT code's and VASP's mean charges of an element differed by 0.01 e in the median, and by about 0.3 e at most, in perchlorates, where our DFT code's match a calculation with all the electrons."}, "notes": ["A Bader charge is not an oxidation state: in a salt it's usually smaller, and in an alloy it also counts how the atoms share the space.", "Our own script averages the atoms' charges, and gives any maximum of the density on a bond between two like atoms of a non-metal or metalloid to those atoms.", "Electrons between the atoms, as in an electride, count as an atom's unless the density has a maximum there."], "values": {"mean_charges_e": {"Y": 1.53, "Zr": 1.46, "Cu": -0.74}, "mean_basin_volumes_Å3": {"Y": 14.5, "Zr": 14.8, "Cu": 16.6}}, "structure": {"cell": {"a": 7.355, "c": 3.07}, "sites": [["Y", "1a", 0, 0, 0], ["Zr", "2c", "1/3", "2/3", 0], ["Cu", "6k", 0.3369, 0, 0.5]], "relaxed_in": "r²SCAN", "starting_structure": "a calculated one from the Alexandria database"}, "ground_state": {"method": "r²SCAN", "program": "our DFT code", "energy_above_hull_meV_per_atom": 66, "magnetic_order": "none"}, "run_times": {"this_property": ["Our DFT code, r²SCAN single point with Bader charges (9 atoms, 784 k-points): 24 s on 4 vCPUs (AMD EPYC)."]}}